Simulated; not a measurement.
{"formula": "NiSn2", "space_group": "Cmce", "property": "electric field gradients and quadrupole couplings", "method": {"name": "r²SCAN", "program": "our DFT code", "known_error": "In our tests on 74 crystals, 83 quadrupole couplings of various elements lay typically 10% from the measured ones, and within 25% four times in five, though small ones can be far off."}, "notes": ["The gradients are for atoms at rest. Vzz is the tensor's principal value of largest size. A coupling is the size of eQVzz/h, for the isotope's tabulated quadrupole moment Q (Stone, IAEA, INDC(NDS)-0833, 2021). A site's number counts its element's sites in the structure's order.", "Spin–orbit coupling is left out, which can move the gradients at and beside Sn. In our tests it moved some heavy elements' by next to nothing, and Bi's in Bi₂Se₃ by over half.", "The gradient at Ni is less sure than the known error says. In our repeats of gradients over 0.3 × 10²¹ V/m² that passed our other checks, our DFT code's and VASP's sizes differed by over a quarter at 17 of 48 sites of Ni and 12 of 44 of Ir, against 4% of all others.", "The remaining notes are on the crystal's structure and ground state.", "r²SCAN puts grey tin, the reference for Sn, about 0.1 eV per atom too far below white tin, the metal (against the real difference in Mehl et al., arXiv:2010.07168). So a metal's formation energy can be about 0.1 eV too high for each Sn atom, as our fit to measured intermetallics also finds, with a wide scatter. That changes its energy above the hull only where elemental Sn is a competing phase."], "caution": "Some of these results are doubtful; see the notes after them.", "values": {"sites": {"Ni": {"Vzz_1e21_V_per_m2": -0.98, "asymmetry": 0.17, "Vzz_axis": "along a (towards a neighbouring Ni)", "isotope": "61Ni", "quadrupole_coupling_size_MHz": 3.83, "highest_NQR_line_MHz": 1.92}, "Sn1": {"Vzz_1e21_V_per_m2": -2.69, "asymmetry": 0.2}, "Sn2": {"Vzz_1e21_V_per_m2": 7.97, "asymmetry": 0.9}}}, "structure": {"cell": {"a": 11.774, "b": 6.306, "c": 6.295}, "sites": [["Ni", "8d", 0.1138, 0, 0], ["Sn", "8e", 0.25, 0.247, 0.25], ["Sn", "8f", 0, 0.1621, 0.6641]], "relaxed_in": "r²SCAN", "starting_structure": "a calculated one from the Alexandria database"}, "ground_state": {"method": "r²SCAN", "program": "our DFT code", "energy_above_hull_meV_per_atom": 48, "magnetic_order": "none"}, "notes_on_the_results": {"notes": ["At Ni, a coarser mesh of k-points changes the gradient by 5%.", "By Löwdin's projections, Ni's d orbitals hold 8.95 electrons, and dxy + dx²−y² − (dxz + dyz)/2 − dz² is 0.00, with z along the axis of Vzz. These counts move charge from anions to cations, so they compare only between sites with like neighbours, and to about 0.03 electron. A positive imbalance makes Vzz more positive, but uneven p orbitals, which aren't counted, often outweigh it.", "At Sn1 and Sn2, a coarser mesh of k-points may change the gradient by up to a quarter, or by 0.04 × 10²¹ V/m² where it is small.", "Where the asymmetry is near 1, Vzz's sign and axis say little.", "The remaining notes are on the crystal's structure and ground state.", "Another structure of this formula, one built by analogy with a form of PtSn₂, in space group Fm-3m, lies 37 meV per atom below the crystal."]}, "run_times": {"this_property": ["Our DFT code, r²SCAN single point with electric field gradients, 2 runs (12 atoms): 13 s (448 k-points) and 19 s (800 k-points) on 16 vCPUs (AMD EPYC).", "Our DFT code, r²SCAN single point (12 atoms, 448 k-points): 13 s on 16 vCPUs (AMD EPYC).", "Together these used 12 vCPU-minutes."]}}